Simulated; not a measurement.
{"material": "amorphous SiO₂/largely crystalline HfO₂ with an oxide layer of 75% Ac and 25% Y", "family": "dipole layers between amorphous silica and largely crystalline hafnia", "design": {"dopant": "Y", "codopant": "Ac", "share": 75}, "added_cations_1e14_per_cm2": {"Ac": 5.44, "Y": 1.81}, "method": "Learned potentials made this structure. NEP89 quenched the two films, and PET-MAD relaxed them, and then, with every mass set to 25 u, melted the middle of the stack at 5000 K, held it at 3200 K for 4.5 ps, cooled it to 1400 K in 9 ps and then to 100 K, and relaxed it. r²SCAN at 500 eV (PAW, Γ point, dipole correction) then relaxed it for up to 12 steps, towards 0.12 eV/Å. Atoms tagged 0 stayed where the potentials put them, and those tagged 2 moved as one body. The undoped stacks' and crystalline oxides' values were calculated beforehand in the DFT code, with the same PAW files. A threshold shift is the vacuum step of a blank, which is the same stack with a layer of HfO₂, less this stack's.", "check_against_measurements": "This method missed its check: for six elements, differences between mean shifts were 0.32 V off, where 0.25 was allowed and predicting no change gives 0.44. That supports a large change's direction, and not its size. The other quantities are unchecked. No measured shift was compared for Ac. Measured with Y alone, in other stacks: −0.14 V for 0.1 nm of its oxide, and −0.22 V for 0.7 nm (Zheng et al., IEEE Transactions on Electron Devices, 2022).", "limits": "There is no silicon channel, gate metal or fixed charge, and the layer was put at the interface by hand. The potentials have no explicit long-range electrostatics. PET-MAD's energies favour large dipoles more than r²SCAN's do, so it probably exaggerates differences between layers. The slab's free faces can set its gap. The melt's height is fixed by an assumed volume for each oxide, which the added thickness mostly repeats.", "note": "This is one small glass. Its step scatters from glass to glass by 0.6 to 1.2 V, depending on the layer, so only the mean of many is a prediction. A state's shares are as the DFT code divides it among the atoms, and another division would give other shares.", "zero_of_the_shifts": "The blank only adds HfO₂ to HfO₂, which should shift nothing, yet its vacuum step lies 0.26 ± 0.05 V from that of the stack with no layer, for an unknown cause. So the zero of these shifts is unsure by about that much, and those from the blank were mostly more negative than the measured ones.", "threshold_shift_of_all_cells_V": {"mean": -0.555, "standard_error": 0.07, "cells": 128, "mean_from_the_stack_with_no_layer": -0.291}, "r2SCAN": {"vacuum_step_hafnia_less_silica_eV": -2.089, "slab_gap_eV": 3.865, "highest_filled_state_shares": {"Si": 0.01, "O": 0.95, "Hf": 0.01, "Y": 0.01, "Ac": 0.02}, "lowest_empty_state_shares": {"Si": 0.0, "O": 0.41, "Hf": 0.59, "Y": 0.0, "Ac": 0.0}, "threshold_shift_V": 0.581, "largest_force_left_eV_per_angstrom": 0.101, "dopants": {"Ac": {"effective_coordination_number": 5.52, "oxygen_bond_angstrom": 2.532, "share_of_its_oxygens_on_Si": 0.46, "share_of_its_oxygens_on_Hf": 0.64}, "Y": {"effective_coordination_number": 5.07, "oxygen_bond_angstrom": 2.248, "share_of_its_oxygens_on_Si": 0.64, "share_of_its_oxygens_on_Hf": 0.27}}, "Si_O_Si_bridges": 41, "oxygens_on_one_Si": 14, "O_O_bonds": 0}, "structure_from_the_learned_potentials": {"cell_angstrom": [10.5, 10.5, 30.0], "elements": "Si O O O O O O Si O Si O O Si O Si Si O O O O O O O Si O Si Si Si O Si O O Si O Si O O O Si Si O O O O O O Si Si O O O O O O Si Si O O O O O Si Si O O O O Si O Si O Si O Hf Hf O Hf Hf Hf O O Hf Hf O O Hf Hf O Hf O O O O O O O Hf O Hf Hf O O O Hf O O O O O O Hf O O Hf O O O Hf O O O Hf O O O Hf O Hf O O O O O O O Hf Hf O Hf Hf O O O O O Y O Ac O O Ac Ac Ac O Ac O O O O O O Y Ac O", "tags": "00010101010100010110011010101001110000010110100111100011001011001011111012222121222122121121212221111221221122111111122222211221112121211221211111111111111111111111", "positions_angstrom": [[4.192, 7.309, 6.34], [10.113, 2.678, 7.016], [5.676, 0.878, 5.218], [4.37, 4.817, 12.242], [7.445, 2.252, 6.724], [2.293, 4.759, 13.961], [2.158, 2.069, 6.495], [3.767, 5.354, 13.649], [2.629, 6.923, 6.112], [1.88, 0.931, 12.334], [1.363, 6.406, 8.441], [2.397, 5.63, 10.751], [7.486, 5.762, 8.674], [6.693, 7.176, 8.561], [5.198, 10.013, 6.037], [8.747, 0.255, 9.822], [8.448, 8.192, 6.474], [7.738, 5.313, 10.199], [9.987, 8.868, 12.332], [10.499, 6.681, 6.073], [5.989, 3.708, 5.35], [3.758, 3.389, 10.136], [0.892, 7.807, 10.464], [3.377, 1.341, 7.29], [2.016, 8.703, 14.695], [1.363, 6.176, 6.813], [3.535, 8.332, 14.326], [5.959, 2.256, 6.1], [3.223, 1.249, 13.167], [1.162, 3.162, 7.176], [6.44, 9.789, 7.058], [7.431, 8.199, 13.02], [1.119, 6.265, 10.003], [1.86, 9.892, 11.736], [8.837, 1.728, 7.321], [5.156, 6.067, 5.981], [8.263, 9.516, 8.877], [6.666, 4.734, 7.72], [5.213, 7.354, 9.178], [8.986, 7.729, 13.022], [4.788, 8.552, 5.434], [5.919, 0.917, 13.276], [4.814, 5.871, 9.806], [4.737, 2.256, 7.2], [7.884, 0.35, 11.175], [1.644, 3.34, 8.732], [6.424, 5.077, 6.126], [4.502, 0.573, 13.962], [4.258, 0.632, 15.534], [2.508, 3.211, 16.052], [8.866, 3.704, 11.942], [8.926, 6.031, 7.991], [8.643, 1.626, 8.928], [3.774, 10.405, 6.706], [3.856, 4.927, 10.693], [8.998, 5.091, 11.217], [4.245, 7.67, 7.938], [7.83, 5.786, 5.626], [5.248, 8.479, 10.322], [1.404, 4.589, 6.49], [9.623, 7.77, 14.525], [0.537, 9.219, 11.078], [8.938, 6.659, 6.48], [8.978, 0.225, 6.708], [0.59, 0.889, 13.339], [2.813, 1.052, 8.788], [10.36, 5.352, 10.388], [2.518, 2.405, 9.723], [1.767, 1.958, 11.09], [1.43, 4.086, 15.185], [9.007, 6.277, 12.369], [8.029, 9.513, 7.266], [8.029, 9.625, 21.104], [9.547, 1.551, 24.355], [4.3, 9.384, 23.254], [0.801, 7.945, 24.779], [6.048, 1.549, 24.356], [0.929, 3.302, 19.139], [9.547, 6.8, 24.354], [2.297, 10.407, 19.254], [2.549, 8.268, 22.962], [7.797, 9.387, 23.257], [2.549, 6.797, 24.351], [7.382, 1.504, 20.233], [0.795, 5.504, 24.721], [0.798, 4.134, 23.253], [9.36, 5.24, 20.64], [7.793, 5.507, 24.728], [2.798, 1.117, 20.667], [8.824, 10.403, 14.63], [7.799, 2.699, 24.781], [10.302, 10.345, 10.193], [6.049, 3.02, 22.966], [0.754, 9.386, 21.165], [7.8, 7.948, 24.782], [4.298, 7.945, 24.78], [7.797, 4.137, 23.256], [2.264, 4.937, 18.777], [9.662, 8.582, 20.064], [5.969, 10.258, 20.31], [7.841, 4.072, 21.114], [2.548, 3.017, 22.96], [4.296, 2.696, 24.78], [4.996, 8.664, 17.637], [7.794, 0.258, 24.73], [9.536, 0.298, 22.77], [4.081, 9.647, 21.057], [8.43, 6.886, 20.118], [0.801, 2.696, 24.779], [2.544, 0.293, 22.769], [2.773, 5.362, 20.665], [0.803, 7.334, 19.666], [5.567, 6.59, 17.568], [6.037, 3.134, 20.455], [0.616, 1.902, 20.642], [0.853, 5.263, 16.184], [0.148, 2.317, 17.638], [0.799, 9.384, 23.253], [9.547, 8.272, 22.966], [6.044, 0.297, 22.77], [0.795, 0.255, 24.723], [4.298, 4.135, 23.253], [2.545, 5.543, 22.768], [5.935, 3.717, 18.667], [9.621, 10.463, 19.245], [6.049, 6.797, 24.355], [6.042, 5.546, 22.768], [7.498, 7.122, 18.202], [6.248, 8.409, 19.328], [3.007, 8.29, 18.065], [4.299, 0.254, 24.726], [9.722, 4.52, 18.851], [6.049, 8.27, 22.966], [5.3, 0.005, 18.408], [9.536, 5.547, 22.769], [0.113, 9.664, 14.4], [9.251, 0.999, 20.831], [9.548, 3.021, 22.966], [2.548, 1.548, 24.353], [2.457, 8.548, 20.076], [4.298, 5.503, 24.724], [3.642, 7.018, 20.446], [8.058, 5.855, 16.703], [0.802, 4.542, 21.062], [3.659, 6.98, 13.446], [9.328, 3.932, 16.613], [4.442, 8.118, 15.654], [4.25, 4.54, 17.322], [4.298, 4.174, 21.101], [4.366, 9.451, 13.436], [8.542, 1.993, 13.449], [0.864, 7.449, 17.03], [8.46, 0.239, 16.964], [6.96, 8.6, 16.74], [6.575, 6.869, 15.046], [4.779, 1.548, 20.656], [9.261, 8.206, 18.078], [0.362, 9.969, 16.347], [4.81, 5.126, 14.875], [0.06, 3.334, 14.778], [2.747, 2.406, 19.061], [6.195, 9.605, 11.841], [2.322, 0.949, 16.973], [8.095, 2.349, 15.885]]}, "structure_after_r2SCAN": {"cell_angstrom": [10.5, 10.5, 30.0], "elements": "Si O O O O O O Si O Si O O Si O Si Si O O O O O O O Si O Si Si Si O Si O O Si O Si O O O Si Si O O O O O O Si Si O O O O O O Si Si O O O O O Si Si O O O O Si O Si O Si O Hf Hf O Hf Hf Hf O O Hf Hf O O Hf Hf O Hf O O O O O O O Hf O Hf Hf O O O Hf O O O O O O Hf O O Hf O O O Hf O O O Hf O O O Hf O Hf O O O O O O O Hf Hf O Hf Hf O O O O O Y O Ac O O Ac Ac Ac O Ac O O O O O O Y Ac O", "tags": "00010101010100010110011010101001110000010110100111100011001011001011111012222121222122121121212221111221221122111111122222211221112121211221211111111111111111111111", "positions_angstrom": [[4.192, 7.309, 6.34], [10.113, 2.678, 7.016], [5.676, 0.878, 5.218], [4.324, 4.786, 12.23], [7.445, 2.252, 6.724], [2.161, 4.743, 13.871], [2.158, 2.069, 6.495], [3.65, 5.323, 13.606], [2.629, 6.923, 6.112], [1.858, 0.896, 12.292], [1.363, 6.406, 8.441], [2.382, 5.623, 10.739], [7.486, 5.762, 8.674], [6.693, 7.176, 8.561], [5.198, 10.013, 6.037], [8.749, 0.253, 9.82], [8.448, 8.192, 6.474], [7.726, 5.336, 10.199], [9.968, 8.862, 12.314], [10.499, 6.681, 6.073], [5.989, 3.708, 5.35], [3.751, 3.374, 10.124], [0.822, 7.763, 10.464], [3.377, 1.341, 7.29], [1.928, 8.737, 14.616], [1.363, 6.176, 6.813], [3.434, 8.315, 14.272], [5.959, 2.256, 6.1], [3.23, 1.224, 13.065], [1.162, 3.162, 7.176], [6.44, 9.789, 7.058], [7.415, 8.144, 12.946], [1.093, 6.233, 9.996], [1.86, 9.868, 11.667], [8.837, 1.728, 7.321], [5.156, 6.067, 5.981], [8.263, 9.516, 8.877], [6.666, 4.734, 7.72], [5.213, 7.354, 9.178], [8.981, 7.699, 12.99], [4.788, 8.552, 5.434], [5.875, 0.88, 13.251], [4.803, 5.868, 9.802], [4.737, 2.256, 7.2], [7.881, 0.341, 11.168], [1.644, 3.34, 8.732], [6.424, 5.077, 6.126], [4.449, 0.529, 13.916], [4.181, 0.584, 15.484], [2.355, 3.181, 15.943], [8.822, 3.683, 11.892], [8.926, 6.031, 7.991], [8.643, 1.626, 8.928], [3.774, 10.405, 6.706], [3.837, 4.916, 10.676], [9.002, 5.069, 11.188], [4.245, 7.67, 7.938], [7.83, 5.786, 5.626], [5.234, 8.482, 10.311], [1.404, 4.589, 6.49], [9.572, 7.765, 14.506], [0.517, 9.196, 11.058], [8.938, 6.659, 6.48], [8.978, 0.225, 6.708], [0.602, 0.853, 13.324], [2.813, 1.052, 8.788], [10.358, 5.277, 10.336], [2.503, 2.398, 9.725], [1.723, 1.948, 11.067], [1.277, 4.072, 15.089], [9.062, 6.252, 12.337], [8.029, 9.513, 7.266], [7.904, 9.745, 21.051], [9.421, 1.718, 24.286], [4.173, 9.551, 23.184], [0.674, 8.112, 24.709], [5.922, 1.716, 24.286], [0.829, 3.442, 19.02], [9.421, 6.967, 24.284], [2.164, 10.585, 19.258], [2.423, 8.435, 22.892], [7.671, 9.554, 23.188], [2.422, 6.964, 24.282], [7.273, 1.613, 20.178], [0.668, 5.672, 24.651], [0.672, 4.301, 23.183], [9.264, 5.355, 20.565], [7.667, 5.674, 24.658], [2.692, 1.322, 20.605], [8.734, 10.43, 14.593], [7.673, 2.866, 24.712], [10.298, 10.327, 10.165], [5.922, 3.187, 22.896], [0.582, 9.552, 21.113], [7.673, 8.115, 24.712], [4.171, 8.112, 24.71], [7.67, 4.304, 23.186], [2.149, 5.114, 18.685], [9.49, 8.685, 20.001], [5.827, 10.355, 20.21], [7.74, 4.2, 21.06], [2.422, 3.184, 22.891], [4.17, 2.863, 24.71], [4.841, 8.692, 17.572], [7.667, 0.425, 24.66], [9.41, 0.465, 22.701], [3.962, 9.79, 21.009], [8.287, 6.976, 20.101], [0.674, 2.863, 24.71], [2.417, 0.46, 22.7], [2.656, 5.51, 20.574], [0.654, 7.461, 19.662], [5.381, 6.635, 17.594], [5.943, 3.248, 20.408], [0.477, 2.077, 20.556], [0.744, 5.244, 16.119], [0.024, 2.411, 17.586], [0.672, 9.551, 23.184], [9.42, 8.439, 22.896], [5.917, 0.464, 22.7], [0.668, 0.422, 24.653], [4.172, 4.302, 23.183], [2.418, 5.71, 22.699], [5.902, 3.788, 18.624], [9.489, 10.564, 19.173], [5.922, 6.964, 24.285], [5.916, 5.713, 22.698], [7.319, 7.162, 18.173], [6.102, 8.497, 19.297], [2.832, 8.456, 18.039], [4.172, 0.421, 24.656], [9.611, 4.65, 18.779], [5.923, 8.437, 22.897], [5.169, 0.074, 18.333], [9.409, 5.714, 22.699], [0.019, 9.686, 14.381], [9.146, 1.118, 20.733], [9.421, 3.188, 22.896], [2.422, 1.715, 24.283], [2.301, 8.708, 20.022], [4.171, 5.67, 24.655], [3.479, 7.195, 20.464], [7.925, 5.917, 16.683], [0.707, 4.686, 21.001], [3.567, 6.952, 13.408], [9.184, 3.98, 16.543], [4.299, 8.087, 15.627], [4.138, 4.467, 17.234], [4.181, 4.316, 21.03], [4.329, 9.403, 13.405], [8.37, 2.022, 13.428], [0.679, 7.422, 17.005], [8.286, 0.27, 16.912], [6.795, 8.61, 16.696], [6.459, 6.888, 14.976], [4.674, 1.676, 20.57], [9.071, 8.287, 18.054], [0.25, 9.95, 16.335], [4.684, 5.093, 14.842], [-0.119, 3.368, 14.689], [2.659, 2.577, 18.99], [6.193, 9.599, 11.817], [2.192, 0.925, 16.911], [7.919, 2.43, 15.858]]}, "run_times": ["melt and quench of 2 cells with the learned potential PET-MAD, 64 runs (164 atoms): 2,298 to 8,428 s each on 4 vCPUs (AMD EPYC, Intel Xeon).", "r²SCAN relaxation, 128 runs (164 atoms): 363 to 3,059 s each on 16 vCPUs (AMD EPYC, Intel Xeon).", "HSE06 single point, 4 runs (164 atoms): 1,008 to 1,417 s each on 16 vCPUs (AMD EPYC, Intel Xeon)."]}